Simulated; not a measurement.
{"formula": "IrCu6Zn10", "space_group": "P-31m", "property": "electric field gradients and quadrupole couplings", "method": {"name": "r²SCAN", "program": "dft", "known_error": "These runs use's own PAW data, which differ from the ground state's."}, "notes": ["The gradients are for atoms at rest. Vzz is the tensor's principal value of largest size. A coupling is the size of eQVzz/h, for the isotope's tabulated quadrupole moment Q (Stone, IAEA, INDC(NDS)-0833, 2021). A site's number counts its element's sites in the structure's order.", "Spin–orbit coupling is left out, which can move the gradients at and beside Ir. In our tests it moved some heavy elements' by next to nothing, and Bi's in Bi₂Se₃ by over half."], "caution": "Some of these results are doubtful; see the notes after them.", "values": {"sites": {"Ir": {"Vzz_1e21_V_per_m2": 9.12, "asymmetry": 0.0, "Vzz_axis": "along c", "isotope": "191Ir", "quadrupole_coupling_size_MHz": 180, "highest_NQR_line_MHz": 90.0}, "Cu": {"Vzz_1e21_V_per_m2": -3.32, "asymmetry": 0.37, "isotope": "63Cu", "quadrupole_coupling_size_MHz": 17.7, "highest_NQR_line_MHz": 9.04}, "Zn1": {"Vzz_1e21_V_per_m2": null}, "Zn2": {"Vzz_1e21_V_per_m2": -1.55, "asymmetry": 0.0, "isotope": "67Zn", "quadrupole_coupling_size_MHz": 4.59, "highest_NQR_line_MHz": 1.38}, "Zn3": {"Vzz_1e21_V_per_m2": -3.27, "asymmetry": 0.9, "isotope": "67Zn", "quadrupole_coupling_size_MHz": 9.63, "highest_NQR_line_MHz": 2.59}}}, "structure": {"cell": {"a": 7.158, "c": 5.042}, "sites": [["Ir", "1a", 0, 0, 0], ["Cu", "6k", 0.362, 0, 0.1811], ["Zn", "2c", "1/3", "2/3", 0], ["Zn", "2d", "1/3", "2/3", 0.5], ["Zn", "6k", 0.2869, 0, 0.6796]], "relaxed_in": "r²SCAN", "starting_structure": "a calculated one from the Alexandria database"}, "ground_state": {"method": "r²SCAN", "program": "dft", "energy_above_hull_meV_per_atom": 102, "magnetic_order": "none"}, "notes_on_the_results": {"notes": ["In 10²¹ V/m², Vzz comes out as +0.34 (asymmetry 0.00) at Zn1. That isn't given as a value, since it changes much with the k-points.", "By Löwdin's projections in the DFT code, Ir's d orbitals hold 8.60 electrons, and dxy + dx²−y² − (dxz + dyz)/2 − dz² is −0.09, with z along the axis of Vzz. These counts move charge from anions to cations, so they compare only between sites with like neighbours, and to about 0.03 electron. A positive imbalance makes Vzz more positive, but uneven p orbitals, which aren't counted, often outweigh it.", "The gradient at Ir is less sure than the known error says.", "At Cu, Zn2 and Zn3, a coarser mesh of k-points may change the gradient by up to a quarter, or by 0.04 × 10²¹ V/m² where it is small.", "Where the asymmetry is near 1, Vzz's sign and axis say little."]}, "run_times": {"this_property": ["r²SCAN single point with electric field gradients (17 atoms, 1,053 k-points): 66 s on 4 vCPUs (Intel Xeon).", "r²SCAN single point with electric field gradients on a coarser k-mesh as a check (17 atoms, 490 k-points): 76 s on 4 vCPUs (Intel Xeon).", "r²SCAN single point (17 atoms, 490 k-points): 39 s on 16 vCPUs (Intel Xeon).", "Together these used 20 vCPU-minutes."]}}